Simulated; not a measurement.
{"material": "amorphous Ti₃₀Nb₂₆Ta₂₄Bi₂₀ oxide", "nominal_atomic_percent": {"Bi": 6.35, "Nb": 8.25, "O": 68.25, "Ta": 7.62, "Ti": 9.52}, "how_its_cells_were_made": "The learned potential PET-MAD-S 1.6 cooled 6 melts of about 99 atoms (starting temperature 3600 to 4400 K) at 78 to 98 K/ps, with its pressure corrected to DFT's, to 45% of their starting temperature, and then to 300 K in a few ps. VASP, in r²SCAN+rVV10 without spin, then relaxed each glass's atoms and volume at 0 K. Springs kept the hot anions from pairing. So fast a quench leaves more disorder than a real glass has, and the composition may really crystallise or unmix.", "cells": 6, "density": {"method": "The volume that VASP's r²SCAN+rVV10 gave after the learned potential's quench.", "known_error": "It was 4% from the measured density (root mean square) in 45 oxide glasses and dense films.", "g_per_cm3": 6.01}, "thermal_conductivity": {"method": "Calculated by the harmonic theory of Allen and Feldman, in r²SCAN+rVV10 without spin, by our plane-wave PAW DFT code. That relaxed each cell's atoms again at its volume, to 0.003 eV/Å, and found its force constants by perturbation theory, at 500 eV and Γ. They were interpolated to 4×4×4 wavevectors, with the long-ranged forces of the Born charges. A mode's diffusivity sums its couplings to the others by the heat flux, and we gave that sum's delta function a Gaussian's standard deviation of 1.1 meV, which is four spacings of the lower half of the modes. The modes have Bose–Einstein statistics, and the structure is frozen at every temperature. Anharmonicity, the long free paths of sound waves, any electrons' heat and a film's interfaces are left out.", "known_error": "It usually reads low, and it failed its check on films. For about 55 bulk oxide glasses at room temperature, it gave a median 0.8 of the measured value, and 0.65 to 1.1 for eight in ten. About a quarter of those were measured as diffusivities, which we multiplied by our own heat capacities. For 19 oxide and nitride films the median was 0.8 too, but that range was 0.5 to 1.6, and it predicted the changes between one laboratory's films no better than assuming none. In–Zn and In–Ga–Zn oxides read 0.45 to 0.75, and no oxide of Hf or Zr could be checked. Other temperatures are nearly unchecked, and the cold values can be much lower still, as Si₃N₄'s was at 100 K.", "numerical_tests": "In tests on three to fourteen oxide cells each, other k-points, a higher cutoff or HSE06 moved the value at 300 K by under 2%. Twice the atoms moved Al₂O₃'s by 2%, and SiO₂'s by −1 ± 8%. VASP's force constants, with our own sum, agreed within 3% in two cells.", "cautions": ["Some of these results are doubtful; see the notes after them."], "at_300_k_w_per_m_k": 0.707, "its_standard_error_over_the_cells": 0.03, "by_cell_at_300_k_w_per_m_k": {"1": 0.764, "2": 0.746, "3": 0.606, "4": 0.647, "5": 0.754, "6": 0.724}, "thermal_diffusivity_at_300_k_mm2_per_s": 0.315, "by_temperature_w_per_m_k": {"100 K": 0.35, "150 K": 0.484, "200 K": 0.582, "250 K": 0.654, "300 K": 0.707, "400 K": 0.775, "500 K": 0.815, "600 K": 0.839}, "notes_on_the_results": {"cautions": ["In cells 1, 2 and 4, some interpolated modes away from Γ are imaginary, and are left out."]}}, "minimum_thermal_conductivity": {"method": "Cahill and Pohl's formula, for comparison, with the speeds of sound from Voigt's averages of VASP's r²SCAN+rVV10 elastic constants. For those a learned potential proposed how the ions follow a strain.", "known_error": "For about 75 oxides and nitrides, the value at 300 K was a median 1.0 times the measured one, and 0.7 to 1.6 for eight in ten. Such cells' Young's moduli average about a fifth under the measured ones, so the speeds are probably a tenth low.", "longitudinal_and_transverse_speeds_km_per_s": [4.03, 2.23], "at_300_k_w_per_m_k": 0.76, "at_high_temperature_w_per_m_k": 0.82}, "thermodynamics": {"method": "Our harmonic sums over the same r²SCAN+rVV10 modes of our DFT code, at constant volume.", "known_error": "They weren't checked against measurements. They leave out anharmonicity, expansion, the glass transition and the configurational entropy.", "heat_capacity_j_per_g_k": {"100 K": 0.163, "150 K": 0.239, "200 K": 0.297, "250 K": 0.341, "300 K": 0.373, "400 K": 0.416, "500 K": 0.441, "600 K": 0.456}, "vibrational_entropy_at_300_k_j_per_k_and_mole_of_atoms": 20.9, "zero_point_energy_mev_per_atom": 68.7}, "vibrations": {"method": "Our sums over the same harmonic r²SCAN+rVV10 modes and Allen–Feldman diffusivities of our DFT code, with the cells pooled. A participation ratio is 1 where all atoms share a mode's energy equally.", "known_error": "They weren't checked against measurements. In four cells of various glasses, VASP's wavenumbers agreed within about 5 cm⁻¹ (root mean square). So small a cell describes the lowest band poorly, and overstates a localised mode's participation ratio.", "columns": ["per cent of the modes", "their mean diffusivity in mm²/s", "per cent of the conductivity at 300 K", "their mean participation ratio at Γ", "per cent of the infrared intensity at Γ, by the Born charges of every cell"], "by_wavenumber_per_cm": {"0 to 50": [3.2, 0.593, 8.1, 0.15, 0.2], "50 to 100": [8.7, 0.368, 13.3, 0.2, 1.2], "100 to 150": [8.5, 0.335, 11.7, 0.35, 2.5], "150 to 200": [8.6, 0.318, 10.9, 0.41, 3.7], "200 to 250": [8.7, 0.327, 10.9, 0.42, 5.8], "250 to 300": [8.3, 0.328, 10.0, 0.42, 7.5], "300 to 350": [7.4, 0.303, 7.8, 0.39, 7.2], "350 to 400": [6.9, 0.265, 6.0, 0.35, 7.0], "400 to 450": [6.3, 0.233, 4.4, 0.3, 7.1], "450 to 500": [5.6, 0.221, 3.5, 0.27, 7.9], "500 to 550": [4.7, 0.213, 2.6, 0.24, 8.7], "550 to 600": [4.3, 0.26, 2.6, 0.23, 11.1], "600 to 650": [4.1, 0.275, 2.3, 0.23, 11.4], "650 to 700": [3.8, 0.263, 1.9, 0.25, 7.7], "700 to 750": [2.0, 0.286, 1.0, 0.22, 3.4], "750 to 800": [2.0, 0.387, 1.2, 0.23, 2.2], "800 to 850": [2.2, 0.307, 0.9, 0.21, 2.7], "850 to 900": [2.5, 0.261, 0.7, 0.19, 1.7], "900 to 950": [1.6, 0.143, 0.2, 0.1, 0.7], "950 to 1000": [0.5, 0.051, 0.0, 0.05, 0.3]}}, "dielectric_response": {"method": "Perturbation theory in r²SCAN+rVV10 by our DFT code, on a shifted 2×2×2 mesh, with the ions' part from the harmonic modes at Γ. One soft mode can dominate that part in a cell, so these are medians over every cell.", "known_error": "These weren't themselves checked against measurements. In 356 oxide cells both constants were a median 2% above those of a method in VASP, whose static constant erred by about 25% against measured oxides. That one was 1.6 to 1.8 times too high for five of nine films with much La or Zr, and only 0.4 to 0.6 of the four highest measured constants, those of Nb₂O₅, SrTa₂O₆, LaLuO₃ and a bismuth borate.", "electronic_dielectric_constant": 4.91, "static_dielectric_constant": 28.3, "mean_born_charges_e": {"Bi": 4.58, "Nb": 6.04, "O": -2.59, "Ta": 6.38, "Ti": 5.17}}, "run_times": ["r²SCAN+rVV10 relaxation, perturbation theory with a field and Allen–Feldman sums in our DFT code, 6 runs (97 to 101 atoms): 619 to 734 s each on 16 vCPUs (AMD EPYC)."]}